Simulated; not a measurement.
{"formula": "FeRhPt2", "space_group": "Cmmm", "property": "relaxed structure and formation energy", "method": {"name": "r²SCAN", "program": "dft", "known_error": "On magnetic metals in our tests, it missed measured formation enthalpies by 0.08 eV per atom and volumes by 2% on average. Its competing phases and elements may have used any of our builds. Put on one zero, their energies agreed within 0.13 meV per atom in nine of ten, but about one magnetic run in fifty ended in another state."}, "notes": ["A learned potential took the relaxation's first steps, and DFT finished it. No distortion of lower symmetry was looked for, except any that an order of spins or orbitals brings, so the crystal may be unstable against one.", "The values with spin–orbit coupling rest on a further run, with no atom moved and the spins started along c. All the others leave it out.", "The hull is built from a list of measured and predicted phases of these elements, in the same method. Most of those were relaxed by a learned potential and then loosely by DFT, which in a few left the potential's cell as it was.", "In our tests the cohesive energies of 22 transition metals missed by 0.4 eV per atom on average, and a compound carries its elements' errors in proportion.", "The states at the Fermi level are averaged over about 0.1 eV.", "The formation energy is relative to ferromagnetic bcc Fe, fcc Rh and fcc Pt.", "r²SCAN puts the magnetic metals Cr, Fe and Co too low in energy beside many of their compounds, so one that has been made can seem unstable, most of all where that element is among its competing phases. In our tests, the formation energies of CoSb, Co₂P, Zr₂Co, HfCo₂, FeGe, FeSi and Cr₃Si lay about 0.1 to 0.2 eV per atom above measured ones, but those of Pt's alloys with Cr or Fe (CrPt₃, FePt, FePt₃ and Fe₃Pt) lay about as far below.", "r²SCAN can give a metal moments that are too large, or that the real one lacks, and can choose the wrong order."], "caution": "Some of these results are doubtful; see the notes after them.", "structure": {"cell": {"a": 5.424, "b": 7.738, "c": 2.726}, "sites": [["Fe", "2a", 0, 0, 0], ["Rh", "2b", 0.5, 0, 0], ["Pt", "4f", 0.25, 0.25, 0.5]], "relaxed_in": "r²SCAN", "before_relaxation": {"source": "a calculated one from the Alexandria database", "space_group": "Cmmm", "cell": {"a": 5.466, "b": 7.776, "c": 2.747}, "sites": [["Fe", "2a", 0, 0, 0], ["Rh", "2b", 0.5, 0, 0], ["Pt", "4f", 0.25, 0.25, 0.5]]}}, "values": {"formation_energy_eV_per_atom": -0.231, "energy_above_hull_meV_per_atom": 39, "cohesive_energy_eV_per_atom": 5.6, "band_gap_eV": 0.0, "states_at_fermi_level_per_eV_per_atom": 0.83, "unenhanced_sommerfeld_coefficient_mJ_per_K2_per_mol_of_atoms": 1.95, "density_g_per_cm3": 15.94, "volume_Å3_per_atom": 14.3, "magnetic_order": "ferromagnetic", "kind_of_order_is_decided_in_this_method": true, "net_moment_μB_per_formula_unit": 4.65, "formation_energy_with_spin_orbit_eV_per_atom": -0.222, "band_gap_with_spin_orbit_eV": 0.0, "states_at_fermi_level_with_spin_orbit_per_eV_per_atom": 0.83, "dimensions_of_bonding": 3, "is_polar": false, "nearest_neighbours_Å": {"Fe–Rh": 2.71, "Pt–Pt": 2.71}, "neighbours": {"Fe": "2 Rh at 2.71 Å, 2 Fe at 2.73 Å and 8 Pt at 2.73 Å [cuboctahedron]", "Rh": "2 Fe at 2.71 Å, 2 Rh at 2.73 Å and 8 Pt at 2.73 Å [cuboctahedron]", "Pt": "4 Pt (2 at 2.71 and 2 at 2.73 Å), 4 Fe at 2.73 Å and 4 Rh at 2.73 Å [cuboctahedron]"}, "lowest_mixture_of_other_formulas": [{"formula": "Fe2Rh3Pt3", "space_group": "Pmmm", "share_of_atoms": 0.667, "formation_energy_eV_per_atom": -0.242, "structure_is_from": "Alexandria"}, {"formula": "FePt3", "space_group": "Pm-3m", "share_of_atoms": 0.333, "formation_energy_eV_per_atom": -0.297, "structure_is_from": "the Materials Project"}], "energy_above_that_mixture_meV_per_atom": 30}, "notes_on_the_results": {"notes": ["The crystal lies 39 meV per atom above another structure of this formula, one from OQMD in space group P4/mmm. That structure has a formation energy of −0.270 eV per atom and 14.3 Å³ per atom, and is listed with 4 atoms in its primitive cell. On its own mesh of k-points, that structure's gap is zero in r²SCAN."]}, "run_times": {"relaxation_and_ground_state": ["The learned potential PET-OMat, first guess at the structure, which DFT may not use (4 atoms): 9 s on 4 vCPUs (Intel Xeon).", "r²SCAN single point, 12 runs: from 6 s (4 atoms, 144 k-points, spin-polarised) to 18 s (8 atoms, 384 k-points, spin-polarised, light settings) on 4 vCPUs (AMD EPYC), summing to 2.3 min.", "r²SCAN single point, 7 runs (spin-polarised): from 8 s (8 atoms, 432 k-points, light settings) to 31 s (16 atoms, 256 k-points, light settings) on 16 vCPUs, summing to 2.1 min.", "r²SCAN relaxation, 5 runs (spin-polarised): from 9 s (4 atoms, 704 k-points, 5 steps) to 33 s (4 atoms, 3,456 k-points, 5 steps) on 16 vCPUs, summing to 89 s.", "r²SCAN single point with band energies (4 atoms, 3,456 k-points, bands at 553 k-points, spin-polarised): 21 s on 16 vCPUs (Intel Xeon).", "r²SCAN single point with density of states (4 atoms, 2,662 k-points, spin-polarised): 17 s on 16 vCPUs (AMD EPYC).", "r²SCAN+SOC single point with density of states (4 atoms, 2,662 k-points): 27 s on 16 vCPUs (AMD EPYC).", "Together these used 84 vCPU-minutes."]}}